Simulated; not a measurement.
{"formula": "NaGaW2O8", "space_group": "P2/c", "property": "relaxed structure and formation energy", "method": {"name": "r²SCAN", "program": "dft", "known_error": "On oxides and halides in our tests, it missed measured formation enthalpies by 0.07 eV per atom and volumes by 1% on average. Its competing phases and elements may have used any of our builds. Put on one zero, their energies agreed within 0.13 meV per atom in nine of ten, but about one magnetic run in fifty ended in another state."}, "notes": ["A learned potential took the relaxation's first steps, and DFT finished it. No distortion of lower symmetry was looked for, except any that an order of spins or orbitals brings, so the crystal may be unstable against one.", "The values with spin–orbit coupling rest on a further run, with no atom moved. All the others leave it out.", "The hull is built from a list of measured and predicted phases of these elements, in the same method. Most of those were relaxed by a learned potential and then loosely by DFT, which in a few left the potential's cell as it was.", "In our tests the cohesive energies of 22 transition metals missed by 0.4 eV per atom on average, and a compound carries its elements' errors in proportion.", "A label such as O1 counts that element's sites, in the structure's order.", "The formation energy is relative to bcc Na, α-Ga, bcc W and O₂ molecules.", "Our list of phases has no other structure of this formula, so none was compared.", "The relaxed crystal is itself among the listed phases, one from the Materials Project.", "In a wide-gap oxide of Ti, V, Nb, Ta, Mo or W, the gap in r²SCAN is typically 0 to 15% below the measured edge of absorption, by our tests."], "structure": {"cell": {"a": 9.829, "b": 5.728, "c": 4.926, "beta": 90.33}, "sites": [["Na", "2e", 0, 0.1941, 0.25], ["Ga", "2f", 0.5, 0.1654, 0.25], ["W", "4g", 0.2649, 0.3148, 0.7405], ["O", "4g", 0.1466, 0.1189, 0.618], ["O", "4g", 0.1714, 0.4121, 0.0471], ["O", "4g", 0.3768, 0.3752, 0.4232], ["O", "4g", 0.3926, 0.12, 0.9117]], "relaxed_in": "r²SCAN", "before_relaxation": {"source": "a calculated one from the Materials Project", "space_group": "P2/c", "cell": {"a": 9.969, "b": 5.819, "c": 5.058, "beta": 90.47}, "sites": [["Na", "2e", 0, 0.1725, 0.25], ["Ga", "2f", 0.5, 0.159, 0.25], ["W", "4g", 0.2668, 0.3255, 0.7438], ["O", "4g", 0.1471, 0.1277, 0.621], ["O", "4g", 0.1737, 0.4053, 0.06], ["O", "4g", 0.3781, 0.3759, 0.4227], ["O", "4g", 0.3939, 0.121, 0.913]]}}, "values": {"formation_energy_eV_per_atom": -2.29, "energy_above_hull_meV_per_atom": 0, "cohesive_energy_eV_per_atom": 5.84, "band_gap_eV": 3.59, "gap_is_direct": false, "least_direct_gap_eV": 3.7, "density_g_per_cm3": 7.05, "volume_Å3_per_atom": 11.56, "magnetic_order": "none", "formation_energy_with_spin_orbit_eV_per_atom": -2.281, "band_gap_with_spin_orbit_eV": 3.58, "least_direct_gap_with_spin_orbit_eV": 3.69, "dimensions_of_bonding": 3, "is_polar": false, "nearest_neighbours_Å": {"W–O": 1.72, "Ga–O": 1.91, "Na–O": 2.33}, "neighbours": {"Na": "6 O (2 at 2.33, 2 at 2.35 and 2 at 2.39 Å) [NaO₆ octahedron, angles 73 to 115°; 2 more O at 3.17 Å]", "Ga": "6 O (2 at 1.91, 2 at 1.98 and 2 at 2.10 Å) [GaO₆ octahedron, uneven bonds, angles 78 to 102°]", "W": "6 O at 1.72 to 2.27 Å [WO₆ octahedron, uneven bonds, angles 72 to 103°]", "O1": "1 W at 1.72 Å and 2 Na at 2.35 and 2.39 Å", "O2": "2 W at 1.86 and 2.05 Å (113° apart) and 1 Na at 2.33 Å", "O3": "1 Ga at 1.91 Å and 2 W at 1.95 and 2.27 Å", "O4": "1 W at 1.88 Å and 2 Ga at 1.98 and 2.10 Å"}, "shortest_distances_of_other_pairs_Å": {"Ga–Ga": 3.11, "W–W": 3.25, "Na–Na": 3.32, "Ga–W": 3.46, "Na–W": 3.61}, "lowest_mixture_of_other_formulas": [{"formula": "Na2W4O13", "space_group": "P-1", "share_of_atoms": 0.792, "formation_energy_eV_per_atom": -2.333, "structure_is_from": "the Materials Project"}, {"formula": "Ga2O3", "space_group": "C2/m", "share_of_atoms": 0.208, "formation_energy_eV_per_atom": -2.087, "structure_is_from": "the Materials Project"}], "energy_above_that_mixture_meV_per_atom": -8}, "notes_on_the_results": {"notes": ["Through its 6 O, Na shares edges with 2 Na, and corners with 8 W. Through its 6 O, Ga shares edges with 2 Ga, and corners with 8 W. Through its 6 O, W shares edges with 2 W, and corners with 4 Na and 4 Ga.", "No moments survive from a start with parallel spins.", "The band gap is indirect, from a point near k = (0.41, 0, −0.21) to the zone-boundary point k = (0, 0.5, 0). The least direct gap lies at the zone-boundary point k = (0, 0.5, 0). Here k is in the reciprocal axes of the conventional cell."]}, "run_times": {"relaxation_and_ground_state": ["The learned potential PET-MAD, first guess at the structure, which DFT may not use (24 atoms): 14 s on 4 vCPUs (AMD EPYC).", "r²SCAN single point, 3 runs (24 atoms): from 10 s (24 k-points) to 37 s (144 k-points) on 4 vCPUs, summing to 60 s.", "r²SCAN relaxation (24 atoms, 36 k-points, 6 steps): 16 s on 4 vCPUs (Intel Xeon 6975P-C).", "r²SCAN single point with band energies, 3 runs (24 atoms, 36 k-points): from 18 s (bands at 25 k-points) to 77 s (bands at 94 k-points) on 4 vCPUs, summing to 2.5 min.", "r²SCAN+SOC single point with band energies (24 atoms, 24 k-points, bands at 14 k-points): 3 s on one H100 GPU.", "Together these used 16 vCPU-minutes and 3 s of an H100."]}}